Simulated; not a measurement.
{"material": "amorphous Ga₂O₃", "nominal_atomic_percent": {"Ga": 40.0, "O": 60.0}, "how_its_cells_were_made": "The learned potential PET-MAD-S 1.6 cooled 6 melts of about 100 atoms (starting temperature 2700 to 3000 K) at 60 to 67 K/ps, with its pressure corrected to DFT's, to 45% of their starting temperature, and then to 300 K in a few ps. VASP, in r²SCAN+rVV10 without spin, then relaxed each glass's atoms and volume at 0 K. Springs kept the hot anions from pairing. So fast a quench leaves more disorder than a real glass has, and the composition may really crystallise or unmix.", "cell": "Number 2 of 6. One cell's values scatter about the glass's.", "atoms_in_the_cell": {"Ga": 40, "O": 60}, "structure": {"method": "A learned potential's quench, last relaxed in r²SCAN+rVV10 by our DFT code.", "cubic_cell_side_angstrom": 10.509, "positions_angstrom": {"Ga": [[6.4, 9.89, 5.03], [0.36, 8.0, 0.01], [10.45, 5.22, 10.15], [7.31, 0.25, 0.51], [2.56, 6.3, 5.24], [10.29, 7.08, 7.38], [9.79, 9.45, 5.28], [3.12, 4.53, 9.34], [3.23, 9.44, 5.83], [6.52, 2.13, 2.7], [8.05, 7.06, 10.41], [3.18, 8.89, 0.03], [8.03, 3.61, 0.27], [5.69, 2.62, 9.43], [8.25, 4.97, 5.38], [4.58, 10.28, 2.4], [3.25, 1.37, 9.33], [8.26, 5.74, 2.7], [7.19, 7.1, 6.94], [5.35, 4.71, 4.13], [9.74, 1.7, 2.17], [0.68, 10.31, 7.98], [1.02, 0.26, 0.65], [4.91, 4.69, 6.95], [1.66, 0.91, 4.06], [1.44, 8.44, 3.1], [5.4, 7.03, 9.44], [2.83, 7.68, 7.86], [8.7, 8.88, 2.68], [9.9, 2.17, 5.85], [2.03, 3.44, 6.35], [5.71, 9.92, 8.01], [5.67, 7.61, 2.35], [8.14, 0.69, 8.5], [4.38, 1.64, 4.8], [2.14, 5.67, 1.82], [0.48, 4.24, 3.71], [0.24, 2.65, 8.95], [6.71, 2.47, 6.44], [4.95, 4.59, 1.35]], "O": [[3.5, 5.41, 0.55], [2.87, 0.21, 0.21], [3.33, 3.79, 7.56], [5.0, 5.93, 2.7], [4.94, 0.93, 8.77], [9.33, 3.85, 9.51], [2.3, 9.53, 7.44], [8.52, 0.09, 1.88], [2.19, 7.66, 9.6], [8.33, 3.17, 5.93], [8.14, 2.74, 1.95], [4.29, 5.91, 8.47], [5.12, 3.35, 2.73], [7.18, 4.7, 3.82], [10.24, 2.55, 3.94], [7.26, 9.81, 9.4], [9.9, 6.81, 9.2], [0.3, 9.72, 9.72], [1.51, 4.05, 2.27], [1.52, 4.72, 5.13], [4.69, 0.04, 5.9], [3.63, 7.68, 6.1], [8.53, 5.42, 0.89], [5.49, 9.09, 3.57], [4.55, 8.64, 8.93], [3.55, 0.98, 3.25], [2.56, 1.98, 5.31], [1.32, 4.22, 9.46], [6.51, 5.57, 6.21], [6.45, 8.76, 6.66], [3.93, 2.95, 10.05], [7.52, 7.43, 2.9], [5.27, 3.14, 5.5], [4.07, 5.26, 5.33], [10.48, 1.8, 0.36], [6.14, 3.5, 7.9], [8.87, 6.49, 6.37], [6.23, 4.04, 0.14], [7.46, 1.84, 9.9], [9.57, 5.4, 3.94], [10.07, 8.92, 7.04], [0.35, 3.22, 7.02], [7.03, 0.76, 7.03], [7.13, 6.88, 8.77], [2.15, 9.57, 4.37], [0.2, 0.54, 5.47], [9.12, 8.2, 0.86], [6.3, 1.21, 4.27], [4.3, 8.71, 1.45], [10.23, 8.48, 3.72], [0.66, 6.32, 0.93], [1.65, 1.43, 8.52], [8.16, 9.63, 4.51], [9.75, 1.15, 7.94], [5.84, 0.82, 1.46], [1.5, 6.63, 6.97], [2.24, 6.8, 3.39], [1.51, 8.87, 1.33], [6.24, 7.14, 0.56], [0.7, 0.58, 2.52]]}}, "density": {"method": "The volume that VASP's r²SCAN+rVV10 gave after the learned potential's quench.", "known_error": "It was 4% from the measured density (root mean square) in 45 oxide glasses and dense films.", "g_per_cm3": 5.36}, "thermal_conductivity": {"method": "Calculated by the harmonic theory of Allen and Feldman, in r²SCAN+rVV10 without spin, by our plane-wave PAW DFT code. That relaxed the cell's atoms again at its volume, to 0.003 eV/Å, and found its force constants by perturbation theory, at 500 eV and Γ. They were interpolated to 4×4×4 wavevectors, with the long-ranged forces of the Born charges. A mode's diffusivity sums its couplings to the others by the heat flux, and we gave that sum's delta function a Gaussian's standard deviation of 1.1 meV, which is four spacings of the lower half of the modes. The modes have Bose–Einstein statistics, and the structure is frozen at every temperature. Anharmonicity, the long free paths of sound waves, any electrons' heat and a film's interfaces are left out.", "known_error": "It usually reads low, and it failed its check on films. For about 55 bulk oxide glasses at room temperature, it gave a median 0.8 of the measured value, and 0.65 to 1.1 for eight in ten. About a quarter of those were measured as diffusivities, which we multiplied by our own heat capacities. For 19 oxide and nitride films the median was 0.8 too, but that range was 0.5 to 1.6, and it predicted the changes between one laboratory's films no better than assuming none. In–Zn and In–Ga–Zn oxides read 0.45 to 0.75, and no oxide of Hf or Zr could be checked. Other temperatures are nearly unchecked, and the cold values can be much lower still, as Si₃N₄'s was at 100 K.", "at_300_k_w_per_m_k": 0.924, "along_x_y_and_z_at_300_k_w_per_m_k": [0.959, 0.89, 0.924], "by_temperature_w_per_m_k": {"100 K": 0.49, "150 K": 0.665, "200 K": 0.784, "250 K": 0.866, "300 K": 0.924, "400 K": 0.997, "500 K": 1.04, "600 K": 1.06}}, "dielectric_response": {"method": "Perturbation theory in r²SCAN+rVV10 by our DFT code, on a shifted 2×2×2 mesh, with the ions' part from the harmonic modes at Γ. One soft mode can dominate that part in a cell.", "known_error": "These weren't themselves checked against measurements. In 356 oxide cells both constants were a median 2% above those of a method in VASP, whose static constant erred by about 25% against measured oxides. That one was 1.6 to 1.8 times too high for five of nine films with much La or Zr, and only 0.4 to 0.6 of the four highest measured constants, those of Nb₂O₅, SrTa₂O₆, LaLuO₃ and a bismuth borate.", "electronic_dielectric_constant": 3.62, "static_dielectric_constant": 12.1, "mean_born_charges_e": {"Ga": 2.98, "O": -1.98}}, "run_times": ["r²SCAN+rVV10 relaxation, perturbation theory with a field and Allen–Feldman sums in our DFT code (100 atoms): 499 s on 16 vCPUs (AMD EPYC)."]}